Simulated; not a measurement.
{"formula": "Cd2AuPuO6", "space_group": "C2/m", "property": "Bader charges", "method": {"name": "r²SCAN+U (U = 1 eV on Pu), with Bader's analysis of the density", "program": "our DFT code", "known_error": "In our tests on over 100 crystals, our DFT code's and VASP's mean charges of an element differed by 0.01 e in the median, and by about 0.3 e at most, in perchlorates, where our DFT code's match a calculation with all the electrons."}, "notes": ["Sites are numbered by element in the order of the structure's list, and are given only where an element's atoms differ by 0.05 e or more.", "A Bader charge is not an oxidation state: in a salt it's usually smaller, and in an alloy it also counts how the atoms share the space.", "Our own script averages the atoms' charges, and gives any maximum of the density on a bond between two like atoms of a non-metal or metalloid to those atoms.", "The values leave out spin–orbit coupling.", "The remaining notes are on the crystal's structure and ground state.", "r²SCAN+U can choose the wrong magnetic order, or give one to a crystal that really has none."], "caution": "The crystal's structure or ground state is in some doubt; see the notes after the results.", "structure": {"cell": {"a": 10.826, "b": 5.668, "c": 5.336, "beta": 114.78}, "sites": [["Cd", "4i", 0.2565, 0, 0.8297], ["Au", "2a", 0, 0, 0], ["Pu", "2d", 0, 0.5, 0.5], ["O", "4i", 0.3255, 0, 0.499], ["O", "8j", 0.0947, 0.2359, 0.865]], "relaxed_in": "r²SCAN+U (U = 1 eV on Pu)", "starting_structure": "a calculated one from the Alexandria database"}, "values": {"mean_charges_e": {"Cd": 1.33, "Au": 1.17, "Pu": 2.56, "O": -1.07}, "charges_of_unlike_sites_e": {"O1": -1.01, "O2": -1.1}, "mean_basin_volumes_Å3": {"Cd": 15.9, "Au": 19.8, "Pu": 15.7, "O": 13.6}}, "ground_state": {"method": "r²SCAN+U", "program": "our DFT code", "energy_above_hull_meV_per_atom": 42, "magnetic_order": "ferromagnetic", "kind_of_order_is_decided_in_this_method": false}, "notes_on_the_results": {"notes": ["The remaining notes are on the crystal's structure and ground state.", "The ground state's moments on plutonium are the spins alone, without the orbital moments that spin–orbit coupling brings. The real moments on plutonium, and their order, may be quite different, or they may vanish.", "The magnetic order is undecided, since the lowest states are too close to rank with confidence.", "The gap depends on the order: in r²SCAN+U and on the same k-points, another state, with opposed spins and no net moment, has a gap that is 0.28 eV wider."]}, "run_times": {"this_property": ["Our DFT code, r²SCAN+U single point with Bader charges (10 atoms, 288 k-points, spin-polarised): 19 s on 16 vCPUs (AMD EPYC)."]}}